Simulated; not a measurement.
{"formula": "PtIn8O8", "space_group": "Fm-3m", "property": "Seebeck coefficient against doping and temperature", "of": {"carriers": "holes"}, "method": {"name": "Boltzmann equation at a constant relaxation time, on HSE06's bands with spin–orbit coupling, as our own script fitted them to its levels and r²SCAN's", "program": "The DFT code and BoltzTraP2 26.3.1", "known_error": "In our only tests with gaps over 1 eV in r²SCAN, on three oxides and TiCoSb, whose gaps reach 2.2 eV, it fell short of all 14 measured coefficients, typically by a third."}, "notes": ["BoltzTraP2 interpolated the bands from 45 k-points that symmetry leaves distinct, and misses further points near the edges by about 2 meV.", "Each mass is that of one parabolic band with as many holes and the same conductivity or Seebeck coefficient.", "While one sign of carrier conducts, the coefficient depends on how the relaxation time changes with energy, and not on its length. The second set of values has scattering in proportion to the density of states, which in doped crystals missed measurements by more, nearly always falling short, and sometimes had the wrong sign.", "Doping only moves the Fermi level in the static crystal's bands, which is crude at 10²¹ per cm³. Phonon drag and polarons are left out, and whether the crystal can be so doped or so heated isn't calculated.", "The remaining notes are on the crystal's structure and ground state.", "The gap of an oxide of Zn, Cd, In or tetravalent Sn in r²SCAN is often half the real one."], "caution": "Some of these results are doubtful; see the notes after them.", "structure": {"cell": {"a": 10.257}, "sites": [["Pt", "4a", 0, 0, 0], ["In", "8c", 0.25, 0.25, 0.25], ["In", "24e", 0.2559, 0, 0], ["O", "32f", 0.3662, 0.3662, 0.3662]], "relaxed_in": "r²SCAN", "starting_structure": "a guess, made by putting other elements into another crystal's structure, and relaxing or resizing it with learned potentials"}, "values": {"net_doping_per_cm3": [1e+18, 1e+19, 1e+20, 1e+21], "seebeck_coefficient_microvolt_per_K": {"300 K": [764, 566, 368, 171], "600 K": [798, 600, 401, 198], "900 K": [812, 614, 415, 212]}, "seebeck_coefficient_with_scattering_by_density_of_states_microvolt_per_K": {"300 K": [755, 557, 361, 177], "600 K": [810, 612, 414, 213], "900 K": [711, 644, 446, 247]}, "conductivity_over_relaxation_time_1e18_per_ohm_m_s": {"300 K": [0.006, 0.06, 0.6, 5.9], "600 K": [0.0054, 0.054, 0.54, 5.2], "900 K": [0.0047, 0.047, 0.47, 4.5]}, "fermi_level_below_the_valence_band_top_eV": {"300 K": [-0.17, -0.11, -0.05, 0.02], "600 K": [-0.39, -0.27, -0.15, -0.02], "900 K": [-0.61, -0.43, -0.25, -0.06]}, "conductivity_mass_in_electron_masses": {"300 K": [4.7, 4.7, 4.7, 4.8], "600 K": [5.2, 5.2, 5.2, 5.4], "900 K": [6.0, 6.0, 6.0, 6.3]}, "seebeck_mass_in_electron_masses": {"300 K": [8.1, 8.1, 8.1, 7.4], "600 K": [5.3, 5.3, 5.2, 4.7], "900 K": [3.9, 3.9, 3.9, 3.5]}, "highest_power_factor_over_relaxation_time_1e10_W_per_m_K2_s": {"300 K": 17, "600 K": 20, "900 K": 20}, "doping_at_that_power_factor_per_cm3": {"300 K": 1e+21, "600 K": 1e+21, "900 K": 1e+21}, "seebeck_coefficient_at_that_power_factor_microvolt_per_K": {"300 K": 174, "600 K": 198, "900 K": 212}, "gap_of_these_bands_eV": 1.66}, "ground_state": {"method": "r²SCAN", "program": "dft", "energy_above_hull_meV_per_atom": 0, "magnetic_order": "none"}, "notes_on_the_results": {"notes": ["The bands are r²SCAN's, corrected by a fit to HSE06's own levels at 33 k-points. Near the edges the fit misses a point that is left out of it by about 1 meV, on average.", "The bands have a gap of 1.66 eV, against a gap of 1.08 eV in r²SCAN with spin–orbit coupling.", "Within 0.3 eV of their top, the valence bands have maxima at Γ (one valley, shared by 2 bands).", "At 900 K and light doping, the undoped crystal's own electrons and holes shrink the second set's values, which then hang on the gap.", "The highest power factor is sought among the dopings of 10¹⁷ to 10²¹ per cm³ that give the coefficient the carriers' own sign, and leave the Fermi level within 0.5 eV of the gap. At 600 and 900 K it is still rising at one of those limits."]}, "run_times": {"this_property": ["r²SCAN+SOC single point with band energies, 5 runs (17 atoms, 4×4×4 k-mesh): from 6 s (bands at 10 k-points) to 21 s (bands at 42 k-points) on 16 vCPUs (AMD EPYC), summing to 63 s.", "Gaussian-process model of a hybrid's correction to the bands, 3 runs: 1 s each on 4 vCPUs (AMD EPYC), summing to 3 s.", "HSE06+SOC single point with band energies, 3 runs (17 atoms, 16 k-points, light settings): from 62 s (bands at 9 k-points) to 74 s (bands at 12 k-points) on 32 vCPUs (AMD EPYC), summing to 3.4 min.", "BoltzTraP2, band interpolation and Boltzmann transport (17 atoms, 4 bands, 45 irreducible k-points): 5 s on 4 vCPUs (AMD EPYC).", "BoltzTraP2, band interpolation and search for valleys (17 atoms, 4 bands, 45 irreducible k-points): 5 s on 4 vCPUs (AMD EPYC).", "Together these used 2.1 vCPU-hours."]}}